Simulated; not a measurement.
{"formula": "C13H14N3O4P", "space_group": "C2", "property": "Bader charges", "method": {"name": "r²SCAN+rVV10, with Bader's analysis of the density", "program": "our DFT code", "known_error": "In our tests on over 100 crystals, our DFT code's and VASP's mean charges of an element differed by 0.01 e in the median, and by about 0.3 e at most, in perchlorates, where our DFT code's match a calculation with all the electrons."}, "notes": ["Sites are numbered by element in the order of the structure's list, and are given only where an element's atoms differ by 0.05 e or more.", "A Bader charge is not an oxidation state: in a salt it's usually smaller, and in an alloy it also counts how the atoms share the space.", "Our own script averages the atoms' charges, and gives any maximum of the density on a bond between two like atoms of a non-metal or metalloid to those atoms.", "The remaining notes are on the crystal's structure and ground state.", "In a crystal of molecules, the gap in r²SCAN+rVV10 was typically 35 to 45% narrower than by G₀W₀ in our tests."], "structure": {"cell": {"a": 17.397, "b": 10.15, "c": 7.644, "beta": 110.23}, "sites": [["C", "4c", 0.0068, 0, 0.2613], ["C", "4c", 0.0884, 0.9976, 0.3983], ["C", "4c", 0.1076, 0.0806, 0.9465], ["C", "4c", 0.1189, 0.9459, 0.9249], ["C", "4c", 0.1171, 0.1152, 0.4967], ["C", "4c", 0.1414, 0.8864, 0.4319], ["C", "4c", 0.1691, 0.1582, 0.0672], ["C", "4c", 0.1921, 0.8828, 0.0201], ["C", "4c", 0.195, 0.1253, 0.6262], ["C", "4c", 0.2211, 0.9008, 0.5627], ["C", "4c", 0.2424, 0.0949, 0.1622], ["C", "4c", 0.2473, 0.0165, 0.6589], ["C", "4c", 0.254, 0.9602, 0.1383], ["H", "4c", 0.0015, 0.202, 0.8202], ["H", "4c", 0.0405, 0.8062, 0.737], ["H", "4c", 0.0579, 0.4284, 0.3686], ["H", "4c", 0.0615, 0.5748, 0.8757], ["H", "4c", 0.0636, 0.7378, 0.2857], ["H", "4c", 0.0761, 0.1991, 0.4725], ["H", "4c", 0.1624, 0.6965, 0.3849], ["H", "4c", 0.1601, 0.2623, 0.0853], ["H", "4c", 0.2, 0.7785, 1.0021], ["H", "4c", 0.187, 0.4175, 0.7839], ["H", "4c", 0.1917, 0.5214, 0.2373], ["H", "4c", 0.2147, 0.2162, 0.7025], ["H", "4c", 0.207, 0.6502, 0.7426], ["H", "4c", 0.2376, 0.3173, 0.4136], ["P", "2a", 0, 0.4358, 0], ["P", "2b", 0, 0.5688, 0.5], ["O", "4c", 0.0322, 0.3552, 0.177], ["O", "4c", 0.0354, 0.6487, 0.6776], ["O", "4c", 0.0718, 0.4778, 0.4904], ["O", "4c", 0.0727, 0.5282, 0.9978], ["N", "4c", 0.0292, 0.1099, 0.8291], ["N", "4c", 0.0466, 0.8995, 0.7964], ["N", "4c", 0.1218, 0.7705, 0.3366]], "relaxed_in": "r²SCAN+rVV10", "starting_structure": "a measured one from the Crystallography Open Database"}, "values": {"mean_charges_e": {"C": 0.17, "H": 0.28, "P": 3.87, "O": -1.51, "N": -1.32}, "charges_of_unlike_sites_e": {"C1": 1.06, "C2": 0.02, "C3": 0.4, "C4": 0.39, "C5": -0.04, "C6": 0.5, "C7": 0.0, "C8": 0.02, "C9": -0.03, "C10": -0.03, "C11": -0.02, "C12": -0.05, "C13": -0.01, "H1": 0.56, "H2": 0.56, "H3": 0.66, "H4": 0.66, "H5": 0.46, "H6": 0.06, "H7": 0.43, "H8": 0.09, "H9": 0.08, "H10": 0.08, "H11": 0.1, "H12": 0.05, "H13": 0.06, "H14": 0.06, "O1": -1.54, "O2": -1.54, "O3": -1.48, "O4": -1.48, "N1": -1.36, "N2": -1.36, "N3": -1.25}, "mean_basin_volumes_Å3": {"C": 10.1, "H": 4.6, "P": 2.8, "O": 18.1, "N": 14.6}}, "ground_state": {"method": "r²SCAN+rVV10", "program": "our DFT code", "energy_above_hull_meV_per_atom": 148, "magnetic_order": "none"}, "run_times": {"this_property": ["Our DFT code, r²SCAN+rVV10 single point with Bader charges (70 atoms, 60 k-points): 49 s on 16 vCPUs (AMD EPYC)."]}}